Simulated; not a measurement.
{"series": "AlF3* → AlF2* + F* on Al₃Ta(110)", "what_changes": "the layer that covers the face", "about": "These values are gathered from the members' own records, and the series may have further members that aren't given here. A pair of members is compared in the methods that have both. The methods disagree on it if two put it in opposite orders, each by more than any stated margin, and it's otherwise too close to tell if one is within that margin. Signs are counted likewise. A percentage is null where the mean size is within the margin. Agreement between methods doesn't show that they're right.", "quantities": [{"quantity": "the top above the free molecule, in eV", "methods_and_checks": ["Plane-wave PAW DFT. rev-vdW-DF2 made the structures and vibrations, from starts that learned potentials proposed, and r²SCAN+rVV10, optB88-vdW and RPBE are single points on those structures. optB88-vdW is close kin to rev-vdW-DF2, so their agreement shows little. RPBE has no dispersion, so it binds large fragments too weakly, to the slab and to each other. A star marks what is adsorbed. Energies are electronic, with no zero-point energy unless they say so. PET-MAD ran with D3 dispersion. A covered cell keeps its whole layer, and no barrier to getting through that is counted. Against 15 barriers of small molecules on Ru, Rh, Ir and NiAl, derived from measurements (three are those of functionals that match molecular beams, one of them RPBE), the mean absolute error was 0.41 eV (46% of the mean size) in rev-vdW-DF2, 0.50 (55%) in r²SCAN+rVV10, 0.35 (39%) in optB88-vdW and 0.16 (18%) in RPBE. On average rev-vdW-DF2 put the 7 from the gas 0.56 eV (77%) too low, the 5 splittings on the surface 0.29 eV (31%) too low and the 3 recombinations 0.28 eV (22%) too high. In rev-vdW-DF2, 29 differences between them of over 0.2 eV (0.87 on average) were 58% off, and 86% had the right sign. So rev-vdW-DF2 missed our pass mark (0.2 eV and 25%, with differences under 50% off and 85% right in sign). RPBE met it. Trends between faces are barely tested. No measured case had a halogen, a precursor or a large ligand, or was on Mo or a silicide. That check is of clean faces. Among spectators only two values were checked, water's binding among O on Ru and CO's barrier to burning among O on Rh (with 0.44 of a layer, against the measured 0.5), and the mean absolute error was 0.18 eV (20% of the mean size) in rev-vdW-DF2, 0.33 (37%) in r²SCAN+rVV10, 0.18 (21%) in optB88-vdW and 0.27 (30%) in RPBE. These are too few for a pass."], "members": [{"member": "none", "rev-vdW-DF2": -1.65, "r²SCAN+rVV10": -1.84, "optB88-vdW": -1.65, "RPBE": -1.08}, {"member": "C*, 12 in the cell, or 8.6 a nm²", "note": "Its own record lists doubts. ", "rev-vdW-DF2": -2.42, "r²SCAN+rVV10": -2.94, "optB88-vdW": -2.45, "RPBE": -1.65}], "agreement": {"margin": 0.05, "all methods but RPBE": {"on_each_member's_sign": {"agree": 2, "disagree": 0}, "on_each_pair's_order": {"agree": 1, "disagree": 0}}, "all methods": {"on_each_member's_sign": {"agree": 2, "disagree": 0}, "on_each_pair's_order": {"agree": 1, "disagree": 0}}, "r²SCAN+rVV10 against rev-vdW-DF2": {"on_each_member's_sign": {"agree": 2, "disagree": 0}, "on_each_pair's_order": {"agree": 1, "disagree": 0}, "mean_difference": -0.355, "mean_absolute_difference_as_percent_of_the_mean_size": 17.4, "mean_absolute_difference_in_changes_between_members_as_percent_of_their_mean_size": 42.9}, "optB88-vdW against rev-vdW-DF2": {"on_each_member's_sign": {"agree": 2, "disagree": 0}, "on_each_pair's_order": {"agree": 1, "disagree": 0}, "mean_difference": -0.015, "mean_absolute_difference_as_percent_of_the_mean_size": 0.7, "mean_absolute_difference_in_changes_between_members_as_percent_of_their_mean_size": 3.9}, "RPBE against rev-vdW-DF2": {"on_each_member's_sign": {"agree": 2, "disagree": 0}, "on_each_pair's_order": {"agree": 1, "disagree": 0}, "mean_difference": 0.67, "mean_absolute_difference_as_percent_of_the_mean_size": 32.9, "mean_absolute_difference_in_changes_between_members_as_percent_of_their_mean_size": 26.0}}}]}